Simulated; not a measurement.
{"formula": "C14H16Cl2N2O6", "space_group": "P-1", "property": "relaxed structure and formation energy", "method": {"name": "r²SCAN+rVV10", "program": "dft", "known_error": "On molecular and organic crystals with hydrogen in our tests, none with a Hubbard U, it put 14 formation energies 0.1 eV per atom below their measured enthalpies, and made volumes 5% too small, on average. Its competing phases and elements may have used any of our builds. Put on one zero, their energies agreed within 0.13 meV per atom in nine of ten, but about one magnetic run in fifty ended in another state."}, "notes": ["The hull is built from a list of measured and predicted phases of these elements, in the same method. Most of those were relaxed by a learned potential and then loosely by DFT, which in a few left the potential's cell as it was.", "The formation energy leaves out zero-point energy, which matters with so much hydrogen, and in our tests those of compounds rich in N–H bonds lay 0.06 to 0.19 eV per atom below their measured enthalpies.", "The cohesive energy is relative to free atoms, and not to free molecules.", "An organic compound can lie far above the hull and still keep, since its bonds change only over high barriers.", "The groups are judged by their atoms' distances, and leave out bonds to metals.", "A label such as C1 counts that element's sites, in the structure's order.", "The formation energy is relative to graphite, H₂ molecules, O₂ molecules, N₂ molecules and Cl₂ molecules.", "Our list of phases has no other structure of this formula, so none was compared."], "caution": "Some of these results are doubtful; see the notes after them.", "values": {"formation_energy_eV_per_atom": -0.391, "energy_above_hull_meV_per_atom": 245, "cohesive_energy_eV_per_atom": 4.76, "band_gap_eV": 1.63, "gap_is_direct": false, "least_direct_gap_eV": 1.65, "density_g_per_cm3": 1.71, "volume_Å3_per_atom": 9.23, "magnetic_order": "none", "covalent_groups_of_non_metals_per_formula_unit": {"C4H7NO": 2, "C6H2Cl2O4": 1}, "dimensions_of_bonding": 0, "is_polar": false, "nearest_neighbours_Å": {"H–N": 1.02, "H–O": 1.03, "C–H": 1.09, "C–O": 1.22, "C–C": 1.36, "C–Cl": 1.72}, "neighbours": {"C1": "2 H at 1.09 Å (108° apart), 1 N at 1.46 Å and 1 C at 1.54 Å (N–C–C 104°)", "C2 and C5": "1 O at 1.22 to 1.30 Å and 2 C at 1.36 to 1.52 Å", "C3": "1 O at 1.25 Å, 1 N at 1.32 Å (O–C–N 125°) and 1 C at 1.50 Å", "C4 and C6": "2 H at 1.09 Å (106 to 107° apart) and 2 C at 1.50 to 1.54 Å (C–C–C 105 to 106°)", "C7": "2 C at 1.36 and 1.44 Å (121° apart) and 1 Cl at 1.72 Å", "H1": "1 O at 1.03 Å, facing 1 O at 1.54 Å (O–H···O 162°)", "H2, H3, H4, H5, H6 and H7": "1 C at 1.09 Å", "H8": "1 N at 1.02 Å, facing 1 O at 1.92 Å (N–H···O 158°)", "O1": "1 H at 1.03 Å and 1 C at 1.30 Å", "O2 and O3": "1 C at 1.22 to 1.25 Å", "N": "1 H at 1.02 Å and 2 C at 1.32 and 1.46 Å (C–N–C 115°)", "Cl": "1 C at 1.72 Å"}, "lowest_mixture_of_other_formulas": [{"formula": "C", "share_of_atoms": 0.325}, {"formula": "H2O", "space_group": "R-3", "share_of_atoms": 0.3, "formation_energy_eV_per_atom": -1.067, "structure_is_from": "the Materials Project"}, {"formula": "NH4Cl", "space_group": "P-43m", "share_of_atoms": 0.3, "formation_energy_eV_per_atom": -0.706, "structure_is_from": "the Materials Project"}, {"formula": "CO2", "space_group": "Pa-3", "share_of_atoms": 0.075, "formation_energy_eV_per_atom": -1.384, "structure_is_from": "the Materials Project"}], "energy_above_that_mixture_meV_per_atom": 245}, "measured": ["Measured at 180 K: a = 4.966 Å, b = 7.477 Å, c = 11.845 Å, α = 106.79°, β = 90.30° and γ = 108.73° (Gotoh and Ishida, Acta Crystallographica C, 2011; COD 2018315). The relaxed volume is 6.9% smaller. In the measured cell, the relaxed fractional coordinates put every atom but H within 0.11 Å of its measured place, and every H within 0.29 Å. A measured place of H is often rough, above all where it was found with X-rays, which hardly see H and put it too near the atom that it is bonded to.", "Measured: volume 9.91 Å³/atom (180 K, diffraction)."], "structure": {"cell": {"a": 4.944, "b": 7.064, "c": 11.762, "alpha": 108.36, "beta": 88.42, "gamma": 108.25}, "sites": [["C", "2i", 0.056, 0.3808, 0.2156], ["C", "2i", 0.0784, 0.9717, 0.3786], ["C", "2i", 0.0986, 0.3136, 0.0088], ["C", "2i", 0.2005, 0.8186, 0.9828], ["C", "2i", 0.2074, 0.1577, 0.5931], ["C", "2i", 0.2208, 0.7942, 0.8488], ["C", "2i", 0.2693, 0.1207, 0.469], ["H", "2i", -0.0295, 0.8192, 0.2053], ["H", "2i", 0.0168, 0.5265, 0.2672], ["H", "2i", 0.1676, 0.3357, 0.2763], ["H", "2i", 0.2366, 0.9409, 0.8327], ["H", "2i", 0.2365, 0.9802, 0.0412], ["H", "2i", 0.3487, 0.7605, 0.0185], ["H", "2i", 0.4076, 0.752, 0.8143], ["H", "2i", 0.4327, 0.5195, 0.13], ["O", "2i", 0.1315, 0.9335, 0.2659], ["O", "2i", 0.2074, 0.3275, 0.9131], ["O", "2i", 0.372, 0.2881, 0.6775], ["N", "2i", 0.231, 0.4147, 0.1177], ["Cl", "2i", 0.4033, 0.7321, 0.5606]], "relaxed_in": "r²SCAN+rVV10", "before_relaxation": {"source": "a measured one from the Crystallography Open Database", "space_group": "P-1", "cell": {"a": 4.966, "b": 7.477, "c": 11.845, "alpha": 106.79, "beta": 90.3, "gamma": 108.73}, "sites": [["C", "2i", 0.0662, 0.3836, 0.2129], ["C", "2i", 0.0824, 0.9704, 0.3809], ["C", "2i", 0.1012, 0.3142, 0.0077], ["C", "2i", 0.1955, 0.8132, 0.9822], ["C", "2i", 0.1975, 0.1586, 0.5927], ["C", "2i", 0.2007, 0.7929, 0.8497], ["C", "2i", 0.2647, 0.1183, 0.4699], ["H", "2i", 0.012, 0.838, 0.2191], ["H", "2i", 0.0155, 0.5023, 0.2534], ["H", "2i", 0.17, 0.3516, 0.2717], ["H", "2i", 0.1949, 0.9153, 0.8348], ["H", "2i", 0.2331, 0.9531, 0.0299], ["H", "2i", 0.3407, 0.7657, 0.0096], ["H", "2i", 0.3761, 0.7677, 0.8211], ["H", "2i", 0.382, 0.486, 0.1238], ["O", "2i", 0.1394, 0.9312, 0.2692], ["O", "2i", 0.2036, 0.3245, 0.9124], ["O", "2i", 0.3541, 0.2917, 0.6751], ["N", "2i", 0.2374, 0.4151, 0.1155], ["Cl", "2i", 0.4135, 0.7337, 0.5569]]}}, "notes_on_the_results": {"notes": ["DFT reaches this structure both by itself and after a learned potential has taken the relaxation's first steps. No distortion of lower symmetry was looked for, except any that an order of spins or orbitals brings, so the crystal may be unstable against one.", "Its volume ends 7% smaller than in the measured structure from which it began. The calculation leaves out thermal and zero-point expansion.", "The strongest bonds, judged by their lengths, form separate C₆H₂O₄Cl₂ and C₄H₇ON groups, and the shortest contact between those is H–O at 1.54 Å. Between atoms other than H it is O–O at 2.54 Å.", "No moments survive from a start with parallel spins.", "The band gap is indirect, from the zone-boundary point k = (0.5, 0, −0.5) to the zone-boundary point k = (0.5, −0.5, 0.5). The least direct gap lies at a point near k = (0.44, 0.17, −0.06). Here k is in the reciprocal axes of the conventional cell.", "In our tests on crystals of molecules, so narrow a gap in r²SCAN+rVV10 was typically 25 to 40% narrower than HSE06's, which may itself be too narrow."]}, "run_times": {"relaxation_and_ground_state": ["The learned potential PET-MAD, first guess at the structure, which DFT may not use (40 atoms): 37 s on 4 vCPUs (AMD EPYC).", "r²SCAN+rVV10 single point, 2 runs (40 atoms, 24 k-points, spin-polarised): 11 s each on 16 vCPUs (AMD EPYC).", "r²SCAN+rVV10 relaxation, 5 runs (40 atoms): from 10 s (30 k-points, 2 steps) to 24 s (24 k-points, 15 steps) on 16 vCPUs (AMD EPYC), summing to 90 s.", "r²SCAN+rVV10 single point with band energies, 2 runs (40 atoms, 30 k-points): 12 s (bands at 68 k-points) and 16 s (bands at 131 k-points) on 16 vCPUs (AMD EPYC).", "Together these used 40 vCPU-minutes."]}}